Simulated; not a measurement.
{"formula": "ThH2I2", "space_group": "R-3m", "property": "one free layer's structure and bands, and the energy to peel it off the crystal", "method": {"name": "r²SCAN+rVV10, with HSE06 for the gap that is marked so", "program": "dft", "known_error": "In our tests its exfoliation energies lay within the wide scatter of measurements for three crystals and 35% under the one measurement for a fourth, the gaps of 11 monolayers were on average a fifth narrower than tunnelling spectra give on a substrate (which itself narrows them), and the ionisation energies of three dichalcogenides were within 0.15 eV of the usual values on a substrate, so that with the narrow gaps their affinities came out 0.4 to 0.6 eV too large, while wide-gap BN's ionisation energy was 1.5 eV too small. Those tests were all without HSE06."}, "notes": ["The layer's other figures leave out spin–orbit coupling.", "The shortest contact between the crystal's layers is I–I.", "The layer was relaxed with about 14 Å of vacuum between its images, keeping its symmetry, and wasn't tested for distortions or unstable vibrations. Its cell is converged to about 0.3% by its stress, with any steps made between relaxations in fixed cells.", "The space group and the ground state are the bulk crystal's, as are the sizes of the errors in the later notes, though their warnings about the method hold for the layer too.", "The remaining notes are on the crystal's structure and ground state.", "The gap in r²SCAN+rVV10 is typically 20 to 30% too narrow, by our tests.", "With spin–orbit coupling a gap in r²SCAN+rVV10 is usually too narrow, so it needn't be nearer the real one than the gap without."], "caution": "Some of these results are doubtful; see the notes after them.", "values": {"exfoliation_energy_meV_per_Å2": 10.7, "exfoliation_energy_meV_per_atom": 29, "exfoliation_energy_from_a_better_stacking_meV_per_Å2": 16.1, "layer_band_gap_eV": 2.74, "layer_gap_is_direct": true, "layer_valence_top_at": "Γ", "layer_conduction_bottom_at": "Γ", "layer_band_gap_hse06_eV": 3.08, "layer_band_gap_with_spin_orbit_eV": 2.33, "layer_ionisation_energy_eV": 6.41, "layer_electron_affinity_eV": 3.67, "layer_magnetic_order": "none", "layer_thickness_between_outermost_nuclei_Å": 4.82, "layer_strain_when_freed_percent": 0.0, "layer_spacing_in_the_crystal_Å": 8.9, "shortest_contact_between_layers_Å": 4.09}, "structure": {"free_layer": {"layer_group_in_its_standard_setting": "p-3m1", "cell": {"a": 3.957, "b": 3.957, "gamma": 120.0}, "columns": ["element", "x", "y", "height_Å"], "atoms": [["Th", 0.0, 0.0, 0.0], ["H", 0.3333, 0.6667, -0.411], ["H", 0.6667, 0.3333, 0.411], ["I", 0.6667, 0.3333, -2.409], ["I", 0.3333, 0.6667, 2.409]], "relaxed_in": "r²SCAN+rVV10"}, "bulk_crystal": {"cell": {"a": 3.957, "c": 26.714}, "sites": [["Th", "3a", 0, 0, 0], ["H", "6c", 0, 0, 0.3179], ["I", "6c", 0, 0, 0.4235]], "relaxed_in": "r²SCAN+rVV10", "starting_structure": "a calculated one from the Alexandria database"}}, "ground_state": {"method": "r²SCAN+rVV10", "program": "dft", "energy_above_hull_meV_per_atom": 14, "magnetic_order": "none"}, "notes_on_the_results": {"notes": ["By an estimate from runs of rigid layers, whose atoms were then relaxed, the crystal would gain 5.4 meV/Å² by sliding its layers to another stacking.", "Where the edges lie is less sure than the gap, since other valleys may come close.", "In HSE06, by the DFT code, at the same positions and without spin–orbit coupling, the layer's gap is 3.08 eV, direct or nearly so. The crystal's gap in HSE06 is 3.03 eV.", "In the DFT code's r²SCAN+rVV10, the layer's gap is 2.33 eV with spin–orbit coupling and 2.74 eV without.", "The remaining notes are on the crystal's structure and ground state.", "The crystal lies 14 meV per atom above another structure of this formula, one from our own calculations in space group P-3m1."]}, "run_times": {"this_property": ["r²SCAN+rVV10 single point, 22 runs (5 atoms): from 4 s (36 k-points, cell with vacuum) to 10 s (108 k-points) on 4 vCPUs (AMD EPYC), summing to 2.3 min.", "r²SCAN+rVV10 relaxation in a fixed cell, 3 runs (5 atoms): from 6 s (108 k-points, 3 steps) to 9 s (36 k-points, cell with vacuum, 4 steps) on 4 vCPUs (AMD EPYC), summing to 23 s.", "r²SCAN+rVV10 single point with band energies, 4 runs (5 atoms, 36 k-points, cell with vacuum): from 4 s (bands at 10 k-points) to 9 s (bands at 55 k-points) on 4 vCPUs (AMD EPYC), summing to 27 s.", "HSE06 single point with band energies, 2 runs (5 atoms): 12 s (36 k-points, bands at 2 k-points, cell with vacuum) and 12 s (100 k-points, bands at 3 k-points) on 16 vCPUs (AMD EPYC).", "r²SCAN+rVV10+SOC single point with band energies (5 atoms, 36 k-points, bands at 8 k-points, cell with vacuum): 7 s on 4 vCPUs (AMD EPYC).", "r²SCAN+rVV10+SOC single point with band energies (5 atoms, 36 k-points, with a search for the band edges over many further k-points, cell with vacuum): 8 s on 16 vCPUs (AMD EPYC).", "Together these used 21 vCPU-minutes."]}}